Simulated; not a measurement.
{"formula": "Li2Ti2Ir2GaSi", "space_group": "P-4m2", "property": "plasma frequency and Fermi velocity", "method": {"name": "r²SCAN", "program": "The DFT code and BoltzTraP2 26.3.1", "known_error": "In our tests on 28 metals, its plasma frequencies missed the measured ones by 13% in the median and were mostly too high, most of all in the magnets Fe and FeSn, at 1.7 and 2.6 times the measured."}, "notes": ["BoltzTraP2 interpolated the bands from 189 irreducible k-points. The sums over the Fermi surface are at 300 K, without spin–orbit coupling. The plasma frequency is Drude's, unscreened. All electrons are taken to have one mean free path λ, which isn't calculated. Correlations that make electrons heavier are left out.", "These are the figures of the magnetic order that is given, and can change much with that order."], "caution": "The crystal's structure or ground state is in some doubt; see the notes after the results.", "values": {"plasma_frequency_eV": 2.69, "rms_fermi_velocity_1e5_m_per_s": 1.95, "resistivity_times_mean_free_path_1e-16_ohm_m2": 14.2, "lowest_plasma_frequency_eV": 2.64, "highest_plasma_frequency_eV": 2.72, "resistivity_times_mean_free_path_along_best_axis_1e-16_ohm_m2": 13.6, "resistivity_times_mean_free_path_along_worst_axis_1e-16_ohm_m2": 15.6, "spin_polarisation_of_current_percent": -22}, "structure": {"cell": {"a": 4.246, "c": 6.024}, "sites": [["Li", "2g", 0, 0.5, 0.2522], ["Ti", "1a", 0, 0, 0], ["Ti", "1c", 0.5, 0.5, 0.5], ["Ir", "2g", 0, 0.5, 0.7405], ["Ga", "1b", 0.5, 0.5, 0], ["Si", "1d", 0, 0, 0.5]], "relaxed_in": "r²SCAN", "starting_structure": "a calculated one from the Open Quantum Materials Database"}, "ground_state": {"method": "r²SCAN", "program": "dft", "energy_above_hull_meV_per_atom": 0, "magnetic_order": "ferromagnetic", "kind_of_order_is_decided_in_this_method": false}, "notes_on_the_results": {"notes": ["The plasma frequency is 2.72 eV in the ab plane and 2.64 along c, with a root mean square of 2.69.", "The resistivity times λ is 13.6 × 10⁻¹⁶ Ω m² in the ab plane and 15.6 along c, with a harmonic mean of 14.2.", "The mean plasma frequency is 1.69 eV for the majority spin and 2.10 eV for the minority spin, which add in squares. In these sums the two spins have 0.43 and 0.56 states per eV and atom, with root-mean-square velocities of 1.85 and 2.02 × 10⁵ m/s. With one relaxation time, the current's spin polarisation is 22%, in favour of the minority spin.", "The remaining notes are on the crystal's structure and ground state.", "The magnetic order is undecided, since the lowest states are too close to rank with confidence. DFT often gives a metal weak moments that the real one lacks, so this one's may not be real.", "The moments vanish in a run with spin–orbit coupling, so the magnetic order that is given may exist only without it."]}, "run_times": {"this_property": ["r²SCAN single point with band energies, 3 runs (8 atoms, 768 k-points, spin-polarised): from 20 s (bands at 189 k-points) to 23 s (bands at 320 k-points) on 16 vCPUs (Intel Xeon), summing to 64 s.", "BoltzTraP2, band interpolation and Boltzmann transport, 2 runs (8 atoms, 8 bands): 4 s (75 irreducible k-points) and 4 s (189 irreducible k-points) on 4 vCPUs (Intel Xeon).", "Together these used 18 vCPU-minutes."]}}